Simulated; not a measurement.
{"film": "ZrSi2", "face": "ZrSi₂(021)", "precursor": "ZrCp2Cl2", "co_reactants": ["SiHCl3", "H2"], "abbreviations": {"CpH": "cyclopentadiene, C5H6", "Cp": "cyclopentadienyl, C5H5"}, "about": "A calculated cycle of thermal atomic layer deposition (ALD), in growth on one face of the film itself, so it says nothing of nucleation on another material. Its values are calculated, and use a measurement only where they say so. The precursor and the process may never have been tried, and volatility wasn't calculated. * marks an adsorbed species, (g) a gas and (s) a solid. Formulas show which atoms are joined, and no multiple bonds.", "caveat": "In rev-vdW-DF2's tests of this slab with Cl, CO and an adatom, a finer k-mesh than the energies' moved an energy of adsorption by up to 0.02 eV (1.3%), a wider cell (where the site was the same) by 0.03 eV (2.3%), and more held layers by 0.10 eV (7.1%), where the percentages are of those energies' mean size. By rev-vdW-DF2's static energies this ending would take up more Si even at the film's Si-poor limit, so a lone fragment here binds to a face that would probably be partly covered.", "series": ["Thermal ALD on ZrSi₂(021) with SiHCl3 and then H2, in which the metal's precursor changes", "Thermal ALD on ZrSi₂(021) from ZrCp2Cl2, in which the co-reactant changes", "Thermal ALD from ZrCp2Cl2 and SiHCl3 and then H2, in which the film or its face changes"], "conditions": "ZrCp2Cl2 at 10 Pa for 2 s, then SiHCl3 at 100 Pa for 10 s, then H2 at 100 Pa for 10 s, each followed by 5 s in vacuum.", "method": {"slab": "The slab was cut from the crystal at rev-vdW-DF2's lattice (a = 3.698, b = 14.789, c = 3.674 Å), and is 8.9 Å thick, with its lowest 56% of atoms held and Si outermost. In rev-vdW-DF2 it had the lowest surface energy, by only 2.8%, of 36 endings of 9 low-index faces that aren't polar, each in its smallest cell, at chemical potentials midway between those of the film's equilibria with its two neighbouring solids.", "dft": "Plane-wave PAW DFT in our DFT code. Each adsorbed fragment and each step was calculated alone on a slab about 11 to 14 Å wide. Learned potentials proposed poses and paths, and rev-vdW-DF2 gave the structures and the adsorbates' harmonic vibrations. r²SCAN+rVV10, optB88-vdW and RPBE are single points on those. optB88-vdW is close kin to rev-vdW-DF2, so their agreement shows little. RPBE has no dispersion, and can leave a molecule unbound on those structures, which acts as a false barrier to its landing, so its kinetics means little for bulky precursors.", "network": "The steps were listed by rule: the loss of each ligand, the scissions of small fragments, chosen transfers of H and of ligands, and the ways to volatile products. A step outside that list may be faster. A metal complex or silane that any of our cycles doses is taken only in the pose in which it lands, even where a step makes it on the face. Some have a form that is lower by 0.2 to about 2 eV, so such a step can be far too slow. A larger ligand breaks down only by the one or two routes that a rough search with the learned potential PET-MAD found easiest, and takes H in one order. That choice matters: for one Ru precursor, adding other cycles' carbon fragments cut the growth 7 to 600 times, and the precursor's own deposition thousands of times.", "rates": "Harmonic transition-state theory, on the adsorbates' own modes less a saddle's lowest, with those under 50 cm⁻¹ raised to that, and ideal gases with their full entropy. There's no tunnelling, and equivalent paths count once. Diffusion and a molecule's landing in its adsorbed state are assumed to have no barrier. An atom joins or leaves a solid, with no barrier, as a bare adatom. On a flat face a lone one usually lies well above the solid, so the last ligand may leave more easily at a real step or island. A metal atom can also do so with one of the face's O, as at a kink, and in a further run with one halogen. Either can give etching, which may or may not be real. Where DFT's layers of a compound film's own elements, or of Al or Zn, gather into islands, atoms also pass straight between those and the solids, which can speed etching as well as growth, though a step's values are a lone adatom's. Other atoms first have to leave theirs.", "simulation": "Our own mean-field rate equations, with 15 sites a nm² and nothing fitted to measurements, ran from the clean face for up to 100 cycles. Residues can go on building up for thousands, so even a growth that isn't marked as still changing may later fall, or stop. By-products never return, one with a metal, Si or B but no C or H leaves no faster than its vapour pressure in that functional allows (where it isn't also a reactant, and the calculated solids and 100 Pa of O2 can make it up; RPBE's is often many powers of ten above the others', and can give false etching), and the face keeps its structure. In a cycle, residues stay on top and block the face, and a solid that their chemical potentials favour is only noted. The precursor was also run by itself, on the steps that all its cycles on this face share, and once more with its metal's carbides, nitrides, oxides and phosphides free to grow and one atomic layer of the film within reach. Any carbon of its own can also become graphite, with no barrier, in a third such run, and in no other. In those three its own O, and its N except on a nitride, are crowded as its other fragments are. No other solid has a surface of its own, so the model can miss the growth of an oxide that ends a real window. The cycles ended sooner only where they repeated exactly, or were very slow to integrate. Any others are marked as still changing if their deposit varied by over 5% plus 0.005 atoms a nm² in the last 30, unless they swing. A swing's mean can depend on the time steps. The metal and each calculated compound of the film's two elements can grow, with no barrier to nucleation or to mixing, though a bare metal atom reaches a compound only through its pure solid, and one atomic layer of the earlier film can react in each cycle, or in the whole of a reactant's run by itself. Many windows rest on that depth. Si or B that nothing takes up stays adsorbed, so its dose limits itself by assumption. Bare foreign adatoms that are under 1e-20 a site name no solid, unless the face also holds islands of them, or bare carbon chains.", "crowding": "A fragment's binding weakens as in DFT's layers of it, or of one with the same two or more atoms other than H, and steeply beyond the densest, which a small cell can make too sharp for a large ligand. Any other, and NH3, is raised by the layer's spreading pressure times its van der Waals footprint, and if it's volatile by at most its binding. Any attraction in DFT's layers is left out, unless single atoms gather into islands. A gas with a calculated vapour pressure counts as volatile above 1e-4 Pa, a sharp switch that can itself start or stop the growth. Only this cycle's own layers lend their curves, so another cycle on this face may crowd the same fragment differently. A molecule that may lie on top of the layer takes almost no room, so one that evaporates slowly can pile up past a layer. A metal complex's saddle is raised as its reactants are, and any other by the mean of its two sides. There are no hydrogen bonds between unlike species, so NH3 and H2O are hindered too much. In 5678 of our rev-vdW-DF2 calculations of a fragment or a saddle in a layer of another, made after this rule was chosen, the mean rise was 0.52 eV, and 0.80 eV by this rule, whose mean error was 0.50 eV (77% of the rises' mean size). 40% of those layers were of O, CO, Cl or F, and 75% on pure metals. A full layer can jam, since a step's products need their whole size in it, which can give a false lack of growth. Growth can be very sensitive to those sizes: making one residue 7% smaller cut one cycle's a hundredfold, and giving fragments that differ only in H their own sizes, in place of one, moved some onsets by over 200 K, in several functionals alike. The model also assumes that H crowds only H, that bare metal atoms crowd only each other, that a co-reactant's own O, N, halogen, Si, B, Al or Zn species crowd only each other (but for O beside a halide or oxide precursor), and that all the rest crowd each other. In DFT's layers those groups do crowd each other. The assumption stands in for a real layer's defects and for reactions on top of it, so the groups' amounts can add up to more than a real face holds. One further run has a single group. Where a layer was calculated in two cells, and its lone fragment binds more strongly in the wider one than in the narrower, that gain is left out, as is any smaller repulsion."}, "checks_against_measurements": ["This model missed our pass mark against published processes (70% of each outcome right, and temperatures within 50 K, better than guessing their median and 75% in order). So did an earlier version, whose cases guided its changes. It ran at its own doses, on flat faces, and is fitted to no case, but wasn't built blind to any. Growth counted, self-limited or not, at any temperature that the paper tried, unless one foreign solid stayed favoured. The figures are rev-vdW-DF2's. Its new cases are too few for a pass. Of 6 processes that grew the metal, it grew it in 3, but all of those are just old cases with one more dose. In 6 that grew an oxide or a nitride, it grew no metal, but nothing else either. For 7 precursors, its temperatures of decomposition were a mean 219 K from the published ones (42% of the absolute temperature; +162 K with its sign), or 120 K (23%; +40 K) if their carbon can become graphite, against 85 K for guessing their median. Many of the published ones are only upper bounds, and one is disputed. On the old cases, which are no test of the changes, it grew the metal in 19 of the 24 that did (RPBE in 4, and rev-vdW-DF2 in 2 if every adsorbate crowds every other), and wrongly in 3 of the 11 that didn't. It was off by 78 K (16%; +58 K) in 18 lowest reported temperatures of growth, against 47 K for guessing, and by 267 K (50%; +255 K) in 8 of decomposition, or 126 K (24%; +37 K) with graphite, against 86 K. Temperatures outside 50 to 650 °C count as those ends, and without graphite 9 of the 15 precursors didn't decompose below 650 °C. Most of the processes that grew the metal burn the ligands of Ru, Rh or Ir, and none confirms the model's growth from a chloride, or of a silicide or an aluminide.", "The model also missed our pass mark on published processes for Co, Cu, Ni, Pt, W and four nitrides, with no silicide or aluminide among them. They were listed beforehand, but the model was then changed after runs on closely related cycles, and a few weren't calculated. In rev-vdW-DF2 it grew the metal in 13 of 15 that did (7 if every adsorbate crowds every other, and 4 in RPBE), though two of those were only a Cu precursor's own decomposition. The count stayed at 13 until more of nitrogen's steps were added, which made it 14, but that came after these results had been seen, so the gain is no test. It grew the metal in just 2 of 12 more that had been set aside as poorer tests. It grew a conducting nitride in 2 of 10 that did, and only from 450 °C. Of 28 that gave an oxide, another nitride or nothing, it wrongly grew the conductor in 11 (4 with that crowding), and nothing in 14. With O₂ or O₃ as the only co-reactant, all 12 processes of Co, Cu, Ni and W really gave oxides, but it gave the metal in 7. It was off by a mean 122 K (23% of the absolute temperature; +89 K with its sign) in 11 lowest reported temperatures of growth, most of all on the nitrides, against 79 K for guessing their median. In 11 temperatures of decomposition, many only bounds and none on Cu or Ni, it was off by 264 K (51%; +264 K), or 135 K (26%; +84 K) with graphite, against 66 K. Those figures count as 650 °C the 2 that didn't grow below that, and the 7 that didn't decompose (1 with graphite).", "Against the tabulated enthalpies of 26 whole reactions of 12 precursors (halides, carbonyls and RuO₄), for each molecule of precursor, the mean absolute error was 1.57 eV (47% of the mean size) in rev-vdW-DF2, 1.59 (47%) in r²SCAN+rVV10, 1.94 (57%) in optB88-vdW and 1.76 (52%) in RPBE. Every one was too far uphill in every method, so the methods' spread doesn't show this error. VASP repeated three of them in all but RPBE, and was a further 0.05 to 0.36 eV uphill (2% to 13% of the error). In rev-vdW-DF2, 93 differences between them of over 0.3 eV (5.1 on average) were 15% off, and 95% had the right sign. So rev-vdW-DF2 missed our pass mark (0.5 eV and 15%). For 3 that burn two precursors' ligands, the mean absolute error was 5.53 eV (8.9% of the mean size) in rev-vdW-DF2, 4.46 (7.1%) in r²SCAN+rVV10, 5.67 (9.1%) in optB88-vdW and 4.88 (7.8%) in RPBE. So rev-vdW-DF2 missed our pass mark (the same).", "Against 15 barriers of small molecules on Ru, Rh, Ir and NiAl, derived from measurements (three are those of functionals that match molecular beams, one of them RPBE), the mean absolute error was 0.41 eV (46% of the mean size) in rev-vdW-DF2, 0.50 (55%) in r²SCAN+rVV10, 0.35 (39%) in optB88-vdW and 0.16 (18%) in RPBE. On average rev-vdW-DF2 put the 7 from the gas 0.56 eV (77%) too low, the 5 splittings on the surface 0.29 eV (31%) too low and the 3 recombinations 0.28 eV (22%) too high. In rev-vdW-DF2, 29 differences between them of over 0.2 eV (0.87 on average) were 58% off, and 86% had the right sign. So rev-vdW-DF2 missed our pass mark (0.2 eV and 25%, with differences under 50% off and 85% right in sign). RPBE met it. Trends between faces are barely tested. No measured case had a halogen, a precursor or a large ligand, or was on Mo or a silicide.", "Against 9 binding energies of H, O and small molecules on Ru, Rh and Ir, derived from measurements, the mean absolute error was 0.33 eV (29% of the mean size) in rev-vdW-DF2, 0.49 (43%) in r²SCAN+rVV10, 0.33 (29%) in optB88-vdW and 0.29 (25%) in RPBE. In rev-vdW-DF2, all of them were too strong. RPBE's error is mostly that of NH₃ and two alkanes, which it binds too weakly or not at all. In rev-vdW-DF2, 7 differences between them of over 0.2 eV (0.61 on average) were 25% off, and 100% had the right sign. So rev-vdW-DF2 missed our pass mark (0.2 eV and 25%, with differences under 50% off and 85% right in sign). Trends between faces are barely tested. No measured case had a halogen, a precursor or a large ligand, or was on Mo or a compound."], "this_network": {"fragments": 84, "steps": {"with a saddle": 117, "with no saddle on their lowest proposed path": 1, "with an estimated top": 2, "dropped, since a fragment of theirs falls apart by itself": 1}, "layers": 14}, "how_steps_are_given": "Each functional's list is the reaction energy and the barrier (electronic, in eV), and log10 of the rate constant per second at 200, 300 and 400 °C. All are for the bare face, and count from reactants that lie apart, so crowding changes them. A rate is the constant times each reactant's coverage, and a landing's is for one site at its dose's pressure. The bonds and the prefactor are rev-vdW-DF2's, and the prefactor goes with the electronic barrier at 300 °C. The lists of fastest steps rank only scissions, chosen transfers and desorption, and not additions or most other reverse steps, which may be faster.", "cycle": {"simulation": "rev-vdW-DF2's at 400 °C", "outcome": "etching, with solid C favoured; a dose converts or removes nearly all of the main solid within reach, so the amounts may depend on that assumed depth", "route": "A closed route for one unit of film, which doesn't run at any useful rate. It's pieced together from the commonest steps in any of that simulation's cycles, with a preference for taking up a co-reactant and for ordinary by-products.", "net": {"reaction": "ZrCp2Cl2(g) + 5 SiHCl3(g) + 5 H2(g) → ZrSi2(s) + 3 SiCl4(g) + 5 C2H4(g) + 5 HCl(g)", "electronic energy, and free energy at 200, 300 and 400 °C with each gas at 1 bar, in eV": {"rev-vdW-DF2": [5.42, 4.18, 3.81, 3.46], "r²SCAN+rVV10": [5.75, 4.51, 4.14, 3.79], "optB88-vdW": [5.85, 4.61, 4.24, 3.9], "RPBE": [4.41, 3.17, 2.8, 2.45]}, "agreement": "The functionals agree on the sign at 300 °C, where they differ by up to 1.44 eV, or 38% of its mean size."}, "doses": [{"dose": "ZrCp2Cl2", "sum": "ZrSi2(s) + ZrCp2Cl2(g) → 2 ZrSi(s) + 10/3 CCC* + 5 H2(g) + 2 Cl*", "steps": [{"step": "ZrCp2Cl2(g) → ZrCp2Cl2*", "rev-vdW-DF2": [-1.1, 0.0, 3.7, 3.6, 3.6], "r²SCAN+rVV10": [-1.09, 0.0, 3.7, 3.6, 3.6], "optB88-vdW": [-1.2, 0.0, 3.7, 3.6, 3.6], "RPBE": [-10.2, -8.6, -7.4]}, {"step": "ZrCp2Cl2* → ZrCp2Cl* + Cl*", "note": "Its top is the highest of several saddles.", "rev-vdW-DF2": [-0.37, 0.3, 9.5, 10.0, 10.4], "r²SCAN+rVV10": [-0.43, 0.34, 9.1, 9.7, 10.2], "optB88-vdW": [-0.28, 0.33, 9.2, 9.8, 10.2], "RPBE": [-0.51, 0.45, 7.9, 8.7, 9.3], "bonds_at_the_saddle": "Zr–Cl 3.29 Å", "log10_prefactor": 12.7}, {"step": "ZrCp2Cl* → ZrCp2* + Cl*", "rev-vdW-DF2": [-0.44, 0.71, 5.2, 6.5, 7.5], "r²SCAN+rVV10": [-0.53, 4.7, 6.1, 7.1], "optB88-vdW": [-0.32, 0.73, 5.0, 6.3, 7.3], "RPBE": [-0.3, 0.81, 4.2, 5.7, 6.8], "bonds_at_the_saddle": "Zr–Cl 3.22 Å", "log10_prefactor": 12.8}, {"step": "ZrCp2* → Zr(cyclo[CCHCHCHCH])(Cp)* + H*", "rev-vdW-DF2": [-1.19, 0.47, 9.4, 10.1, 10.5], "r²SCAN+rVV10": [-1.29, 0.5, 9.1, 9.8, 10.3], "optB88-vdW": [-1.15, 0.48, 9.3, 9.9, 10.4], "RPBE": [-0.99, 0.52, 8.9, 9.6, 10.2], "bonds_at_the_saddle": "C–H 1.89 Å", "log10_prefactor": 14.2}, {"step": "Zr(cyclo[CCHCHCHCH])(Cp)* → Zr(Cp)* + cyclo[CCHCHCHCH]*", "rev-vdW-DF2": [0.41, 1.82, -5.8, -2.5, -0.1], "r²SCAN+rVV10": [0.53, 1.96, -7.3, -3.7, -1.1], "optB88-vdW": [0.47, 1.82, -5.8, -2.5, -0.1], "RPBE": [0.42, 1.8, -5.6, -2.3, 0.0], "bonds_at_the_saddle": "Zr–C 3.09 Å", "log10_prefactor": 13.5}, {"step": "Zr(Cp)* + Cl* → ZrCpCl*", "rev-vdW-DF2": [0.16, 0.84, 3.7, 5.3, 6.4], "r²SCAN+rVV10": [0.2, 0.9, 3.1, 4.8, 5.9], "optB88-vdW": [0.13, 0.8, 4.2, 5.7, 6.7], "RPBE": [0.24, 0.7, 5.2, 6.5, 7.4], "bonds_at_the_saddle": "Zr–Cl 3.35 Å", "log10_prefactor": 12.7}, {"step": "ZrCpCl* → ZrCl* + (Cp)*", "note": "Its top is the highest of several saddles.", "rev-vdW-DF2": [1.06, 1.75, -4.3, -1.1, 1.1], "r²SCAN+rVV10": [1.1, 1.87, -5.6, -2.2, 0.2], "optB88-vdW": [1.05, 1.71, -3.9, -0.8, 1.4], "RPBE": [1.04, 1.67, -3.5, -0.4, 1.7], "bonds_at_the_saddle": "Zr–C 2.59 Å", "log10_prefactor": 14.3}, {"step": "(Cp)* → cyclo[CCHCHCHCH]* + H*", "rev-vdW-DF2": [-0.56, 1.07, 3.6, 5.3, 6.5], "r²SCAN+rVV10": [-0.57, 1.17, 2.5, 4.4, 5.7], "optB88-vdW": [-0.52, 1.09, 3.3, 5.1, 6.3], "RPBE": [-0.41, 0.96, 4.7, 6.2, 7.3], "bonds_at_the_saddle": "C–H 1.67 Å", "log10_prefactor": 14.7}, {"step": "cyclo[CCHCHCHCH]* → cyclo[CCCHCHCH]* + H*", "times": "2/3", "rev-vdW-DF2": [-0.29, 0.83, 6.5, 7.7, 8.6], "r²SCAN+rVV10": [-0.38, 0.84, 6.4, 7.7, 8.5], "optB88-vdW": [-0.27, 0.92, 5.5, 6.9, 7.9], "RPBE": [-0.27, 0.87, 6.1, 7.4, 8.3], "bonds_at_the_saddle": "C–H 1.52 Å", "log10_prefactor": 15.0}, {"step": "cyclo[CCHCHCHCH]* → CHCHCHCHC*", "times": "4/3", "rev-vdW-DF2": [0.36, 0.97, 4.4, 6.0, 7.2], "r²SCAN+rVV10": [0.25, 1.01, 4.0, 5.7, 6.9], "optB88-vdW": [0.32, 0.98, 4.3, 6.0, 7.1], "RPBE": [0.28, 1.07, 3.3, 5.1, 6.5], "bonds_at_the_saddle": "C–C 2.09 Å", "log10_prefactor": 14.6}, {"step": "cyclo[CCCHCHCH]* → CCHCHCHC*", "times": "2/3", "rev-vdW-DF2": [0.86, 1.14, 1.3, 3.4, 4.8], "r²SCAN+rVV10": [0.83, 1.23, 0.3, 2.5, 4.1], "optB88-vdW": [0.78, 1.07, 2.0, 3.9, 5.3], "RPBE": [1.13, 1.4, 3.4, 4.9], "bonds_at_the_saddle": "C–C 2.31 Å", "log10_prefactor": 13.4}, {"step": "CHCHCHCHC* → CHCHC* + C2H2*", "times": "4/3", "rev-vdW-DF2": [-0.56, 0.67, 5.6, 6.8, 7.6], "r²SCAN+rVV10": [-0.6, 0.74, 4.9, 6.1, 7.0], "optB88-vdW": [-0.51, 4.7, 6.0, 6.9], "RPBE": [-0.32, 1.0, 2.1, 3.9, 5.1], "bonds_at_the_saddle": "C–C 1.97 Å", "log10_prefactor": 12.7}, {"step": "CCHCHCHC* → CHCHCHC* + C*", "times": "2/3", "rev-vdW-DF2": [-0.61, 0.88, 3.6, 5.2, 6.3], "r²SCAN+rVV10": [-0.61, 0.93, 3.0, 4.6, 5.8], "optB88-vdW": [-0.53, 0.89, 3.5, 5.1, 6.2], "RPBE": [-0.19, 0.98, 2.5, 4.2, 5.5], "bonds_at_the_saddle": "C–C 2.18 Å", "log10_prefactor": 12.9}, {"step": "CHCHCHC* → CHCHC* + CH*", "times": "2/3", "rev-vdW-DF2": [-0.64, 1.27, 0.2, 2.5, 4.1], "r²SCAN+rVV10": [-0.81, 1.3, -0.1, 2.3, 3.9], "optB88-vdW": [-0.67, 1.23, 0.6, 2.8, 4.4], "RPBE": [-0.7, 1.26, 0.4, 2.6, 4.2], "bonds_at_the_saddle": "C–C 2.25 Å", "log10_prefactor": 13.6}, {"step": "CHCHC* → CHCC* + H*", "times": "2", "rev-vdW-DF2": [0.22, 1.46, -0.6, 1.8, 3.6], "r²SCAN+rVV10": [0.15, 1.52, -1.3, 1.2, 3.1], "optB88-vdW": [0.23, 1.52, -1.3, 1.3, 3.1], "RPBE": [0.3, 1.57, -1.9, 0.8, 2.7], "bonds_at_the_saddle": "C–H 1.38 Å", "log10_prefactor": 14.6}, {"step": "CHCC* → CCC* + H*", "times": "2", "rev-vdW-DF2": [0.41, 1.41, -0.7, 1.7, 3.4], "r²SCAN+rVV10": [0.39, 1.49, -1.5, 1.1, 2.9], "optB88-vdW": [0.4, 1.45, -1.1, 1.4, 3.2], "RPBE": [0.48, 1.47, -1.3, 1.2, 3.0], "bonds_at_the_saddle": "C–H 1.51 Å", "log10_prefactor": 14.1}, {"step": "C2H2* → CHC* + H*", "times": "4/3", "rev-vdW-DF2": [0.2, 0.86, 5.6, 6.9, 7.9], "r²SCAN+rVV10": [0.22, 1.01, 4.0, 5.6, 6.8], "optB88-vdW": [0.19, 0.92, 4.9, 6.4, 7.4], "RPBE": [0.35, 0.99, 4.2, 5.8, 6.9], "bonds_at_the_saddle": "C–H 1.53 Å", "log10_prefactor": 14.5}, {"step": "ZrCl* → Zr* + Cl*", "rev-vdW-DF2": [0.65, 1.32, -1.9, 0.5, 2.3], "r²SCAN+rVV10": [0.66, 1.5, -3.7, -1.0, 1.0], "optB88-vdW": [0.72, 1.37, -2.4, 0.1, 1.9], "RPBE": [0.89, 1.64, -5.3, -2.2, -0.1], "bonds_at_the_saddle": "Zr–Cl 3.28 Å", "log10_prefactor": 12.2}, {"step": "CHC* → C2* + H*", "times": "4/3", "rev-vdW-DF2": [-0.05, 1.24, 1.3, 3.4, 4.9], "r²SCAN+rVV10": [-0.19, 1.27, 1.0, 3.1, 4.7], "optB88-vdW": [-0.07, 1.27, 1.1, 3.2, 4.7], "RPBE": [0.05, 1.32, 0.4, 2.7, 4.3], "bonds_at_the_saddle": "C–H 1.63 Å", "log10_prefactor": 14.3}, {"step": "CH* → C* + H*", "times": "2/3", "rev-vdW-DF2": [0.1, 1.62, -3.0, -0.1, 1.9], "r²SCAN+rVV10": [0.07, 1.73, -4.1, -1.1, 1.0], "optB88-vdW": [0.06, 1.6, -2.8, 0.0, 2.0], "RPBE": [0.19, 1.65, -3.4, -0.5, 1.6], "bonds_at_the_saddle": "C–H 1.68 Å", "log10_prefactor": 14.1}, {"step": "C2* + C* → CCC*", "times": "4/3", "rev-vdW-DF2": [0.04, 1.43, -2.0, 0.6, 2.4], "r²SCAN+rVV10": [0.2, 1.71, -5.0, -1.9, 0.3], "optB88-vdW": [0.09, 1.43, -2.1, 0.5, 2.4], "RPBE": [-0.04, 1.44, -2.2, 0.5, 2.3], "bonds_at_the_saddle": "C–C 1.91 Å", "log10_prefactor": 13.1}, {"step": "2 H* → H2*", "times": "5", "rev-vdW-DF2": [0.97, 1.3, 0.1, 2.5, 4.1], "r²SCAN+rVV10": [1.15, 1.46, -1.6, 1.0, 2.9], "optB88-vdW": [0.96, 1.33, -0.2, 2.1, 3.8], "RPBE": [0.93, 1.29, 0.2, 2.5, 4.1], "bonds_at_the_saddle": "H–H 1.20 Å", "log10_prefactor": 13.8}, {"step": "H2* → H2(g)", "times": "5", "rev-vdW-DF2": [0.14, 0.14, 13.0, 13.1, 13.1], "r²SCAN+rVV10": [0.17, 0.17, 13.0, 13.1, 13.1], "optB88-vdW": [0.11, 0.11, 13.0, 13.1, 13.1], "RPBE": [-0.06, 0.0, 13.0, 13.1, 13.1], "log10_prefactor": 14.3}, {"step": "Zr* → Zr(s)", "reaction_energy_eV": {"rev-vdW-DF2": 0.42, "r²SCAN+rVV10": 0.54, "optB88-vdW": 0.37, "RPBE": 0.44}}, {"step": "ZrSi2(s) → ZrSi(s) + Si*", "reaction_energy_eV": {"rev-vdW-DF2": -0.1, "r²SCAN+rVV10": -0.19, "optB88-vdW": -0.13, "RPBE": -0.17}}, {"step": "Zr(s) + Si* → ZrSi(s)", "reaction_energy_eV": {"rev-vdW-DF2": -1.66, "r²SCAN+rVV10": -1.79, "optB88-vdW": -1.59, "RPBE": -1.61}}]}, {"dose": "SiHCl3", "sum": "2 ZrSi(s) + 5 SiHCl3(g) + 2 Cl* → 2 ZrSi2(s) + 3 SiCl4(g) + 5 HCl(g)", "steps": [{"step": "SiHCl3(g) → SiHCl3*", "times": "5", "rev-vdW-DF2": [-0.39, 0.0, 4.8, 4.8, 4.7], "r²SCAN+rVV10": [-0.39, 0.0, 4.8, 4.8, 4.8], "optB88-vdW": [-0.47, 0.0, 4.8, 4.8, 4.8], "RPBE": [0.29, 0.29, -1.7, -1.0, -0.4]}, {"step": "SiHCl3* → SiCl3* + H*", "times": "5", "rev-vdW-DF2": [-1.28, 0.14, 10.7, 10.9, 11.1], "r²SCAN+rVV10": [-1.43, 0.2, 10.1, 10.4, 10.6], "optB88-vdW": [-1.21, 0.2, 10.0, 10.4, 10.6], "RPBE": [-0.96, 0.38, 8.1, 8.8, 9.3], "bonds_at_the_saddle": "Si–H 1.60 Å", "log10_prefactor": 12.2}, {"step": "SiCl3* → SiCl2* + Cl*", "times": "2", "rev-vdW-DF2": [-0.67, 0.3, 9.2, 9.7, 10.1], "r²SCAN+rVV10": [-0.72, 0.5, 7.1, 8.0, 8.6], "optB88-vdW": [-0.58, 0.37, 8.4, 9.1, 9.6], "RPBE": [-0.63, 0.5, 7.1, 8.0, 8.6], "bonds_at_the_saddle": "Cl–Si 2.75 Å", "log10_prefactor": 12.4}, {"step": "SiCl2* → SiCl* + Cl*", "times": "2", "rev-vdW-DF2": [-0.87, 0.21, 10.0, 10.4, 10.7], "r²SCAN+rVV10": [-0.89, 0.34, 8.7, 9.3, 9.8], "optB88-vdW": [-0.77, 0.26, 9.5, 10.0, 10.3], "RPBE": [-0.78, 0.3, 9.1, 9.6, 10.0], "bonds_at_the_saddle": "Si–Cl 2.30 Å", "log10_prefactor": 12.3}, {"step": "SiCl* → Cl* + Si*", "times": "2", "rev-vdW-DF2": [-0.39, 0.64, 5.8, 7.0, 7.8], "r²SCAN+rVV10": [-0.43, 0.83, 3.8, 5.3, 6.4], "optB88-vdW": [-0.43, 0.59, 6.3, 7.4, 8.2], "RPBE": [-0.15, 0.93, 2.7, 4.4, 5.6], "bonds_at_the_saddle": "Si–Cl 2.58 Å", "log10_prefactor": 12.6}, {"step": "SiCl3* + Cl* → SiCl4*", "times": "3", "note": "Its top is the highest of several saddles.", "rev-vdW-DF2": [1.69, 1.98, -8.5, -4.8, -2.2], "r²SCAN+rVV10": [1.77, 2.13, -10.1, -6.1, -3.3], "optB88-vdW": [1.61, 1.94, -8.0, -4.4, -1.9], "RPBE": [1.07, 1.8, -6.5, -3.2, -0.8], "bonds_at_the_saddle": "Si–Cl 2.12 Å", "log10_prefactor": 12.6}, {"step": "SiCl4* → SiCl4(g)", "times": "3", "rev-vdW-DF2": [0.36, 0.36, 12.4, 12.9, 13.1], "r²SCAN+rVV10": [0.38, 0.38, 12.3, 12.8, 13.1], "optB88-vdW": [0.47, 0.47, 11.2, 11.9, 12.4], "RPBE": [-0.21, 0.0, 13.0, 13.1, 13.1], "log10_prefactor": 16.1}, {"step": "ZrSi(s) + Si* → ZrSi2(s)", "times": "2", "reaction_energy_eV": {"rev-vdW-DF2": 0.1, "r²SCAN+rVV10": 0.19, "optB88-vdW": 0.13, "RPBE": 0.17}}, {"step": "Cl* + H* → HCl*", "times": "5", "rev-vdW-DF2": [2.0, 2.05, -7.4, -3.5, -0.8], "r²SCAN+rVV10": [2.19, 2.24, -9.5, -5.3, -2.3], "optB88-vdW": [1.99, 2.03, -7.3, -3.4, -0.7], "RPBE": [1.85, 1.85, -5.8, -2.2, 0.3], "bonds_at_the_saddle": "Cl–H 1.30 Å", "log10_prefactor": 14.5}, {"step": "HCl* → HCl(g)", "times": "5", "rev-vdW-DF2": [0.23, 0.23, 12.6, 12.9, 13.1], "r²SCAN+rVV10": [0.24, 0.24, 12.5, 12.8, 13.0], "optB88-vdW": [0.25, 0.25, 12.5, 12.8, 13.0], "RPBE": [-0.18, 0.0, 13.0, 13.1, 13.1], "log10_prefactor": 15.0}]}, {"dose": "H2", "sum": "10/3 CCC* + 10 H2(g) → 5 C2H4(g)", "steps": [{"step": "CCC* → C2* + C*", "times": "10/3", "rev-vdW-DF2": [-0.04, 1.38, -1.0, 1.5, 3.3], "r²SCAN+rVV10": [-0.2, 1.51, -2.3, 0.4, 2.3], "optB88-vdW": [-0.09, 1.35, -0.6, 1.8, 3.5], "RPBE": [0.04, 1.48, -2.0, 0.7, 2.6], "bonds_at_the_saddle": "C–C 1.91 Å", "log10_prefactor": 13.7}, {"step": "H2(g) → H2*", "times": "10", "rev-vdW-DF2": [-0.14, 0.0, 4.8, 4.7, 4.7], "r²SCAN+rVV10": [-0.17, 0.0, 5.1, 5.0, 4.9], "optB88-vdW": [-0.11, 0.0, 4.4, 4.4, 4.5], "RPBE": [0.06, 0.06, 2.6, 2.9, 3.2]}, {"step": "H2* → 2 H*", "times": "10", "rev-vdW-DF2": [-0.97, 0.32, 10.5, 10.9, 11.2], "r²SCAN+rVV10": [-1.15, 0.31, 10.7, 11.1, 11.3], "optB88-vdW": [-0.96, 0.37, 10.1, 10.5, 10.9], "RPBE": [-0.93, 0.36, 10.1, 10.6, 10.9], "bonds_at_the_saddle": "H–H 1.20 Å", "log10_prefactor": 13.8}, {"step": "C2* + H* → CHC*", "times": "10/3", "rev-vdW-DF2": [0.05, 1.29, -0.3, 2.0, 3.6], "r²SCAN+rVV10": [0.19, 1.46, -2.1, 0.6, 2.4], "optB88-vdW": [0.07, 1.34, -0.8, 1.6, 3.3], "RPBE": [-0.05, 1.27, -0.1, 2.2, 3.8], "bonds_at_the_saddle": "C–H 1.63 Å", "log10_prefactor": 13.4}, {"step": "CHC* + H* → C2H2*", "times": "10/3", "rev-vdW-DF2": [-0.2, 0.66, 6.2, 7.4, 8.2], "r²SCAN+rVV10": [-0.22, 0.8, 4.8, 6.2, 7.2], "optB88-vdW": [-0.19, 0.73, 5.4, 6.7, 7.7], "RPBE": [-0.35, 0.64, 6.4, 7.5, 8.3], "bonds_at_the_saddle": "C–H 1.53 Å", "log10_prefactor": 13.2}, {"step": "C2H2* + H* → CH2CH*", "times": "10/3", "rev-vdW-DF2": [-0.07, 0.8, 5.0, 6.4, 7.4], "r²SCAN+rVV10": [0.02, 0.98, 3.1, 4.9, 6.1], "optB88-vdW": [-0.11, 0.84, 4.6, 6.1, 7.1], "RPBE": [-0.15, 0.86, 4.4, 5.9, 7.0], "bonds_at_the_saddle": "C–H 1.58 Å", "log10_prefactor": 13.5}, {"step": "CH2CH* → CH2* + CH*", "times": "10/3", "rev-vdW-DF2": [-0.15, 0.94, 3.8, 5.4, 6.5], "r²SCAN+rVV10": [-0.27, 1.0, 3.0, 4.8, 6.0], "optB88-vdW": [-0.13, 0.96, 3.5, 5.2, 6.3], "RPBE": [-0.1, 1.06, 2.4, 4.3, 5.6], "bonds_at_the_saddle": "C–C 2.12 Å", "log10_prefactor": 13.6}, {"step": "C* + H* → CH*", "times": "10/3", "rev-vdW-DF2": [-0.1, 1.52, -2.8, 0.0, 2.0], "r²SCAN+rVV10": [-0.07, 1.66, -4.2, -1.2, 1.0], "optB88-vdW": [-0.06, 1.54, -3.0, -0.1, 1.8], "RPBE": [-0.19, 1.47, -2.2, 0.5, 2.4], "bonds_at_the_saddle": "C–H 1.68 Å", "log10_prefactor": 13.4}, {"step": "CH* + H* → CH2*", "times": "20/3", "rev-vdW-DF2": [0.38, 1.14, 1.2, 3.3, 4.8], "r²SCAN+rVV10": [0.44, 1.33, -0.8, 1.6, 3.4], "optB88-vdW": [0.32, 1.15, 1.1, 3.2, 4.7], "RPBE": [0.29, 1.17, 0.9, 3.0, 4.5], "bonds_at_the_saddle": "C–H 1.63 Å", "log10_prefactor": 13.3}, {"step": "2 CH2* → C2H4*", "times": "5", "rev-vdW-DF2": [0.09, 0.79, 3.7, 5.2, 6.3], "r²SCAN+rVV10": [0.14, 0.91, 2.4, 4.1, 5.3], "optB88-vdW": [0.16, 0.86, 2.9, 4.5, 5.7], "RPBE": [0.08, 0.9, 2.5, 4.2, 5.4], "bonds_at_the_saddle": "C–C 2.06 Å", "log10_prefactor": 12.1}, {"step": "C2H4* → C2H4(g)", "times": "5", "rev-vdW-DF2": [1.25, 1.25, 4.0, 6.3, 7.8], "r²SCAN+rVV10": [1.45, 1.45, 1.9, 4.5, 6.3], "optB88-vdW": [1.18, 1.18, 4.9, 7.0, 8.4], "RPBE": [0.53, 0.53, 11.8, 12.7, 13.1], "log10_prefactor": 17.3}]}]}, "competing_reactions": {"fastest_steps_of_each_reactant_and_ligand": {"ZrCp2Cl2*": [{"step": "ZrCp2Cl2* → ZrCp2Cl* + Cl*", "values": "as above"}, {"step": "ZrCp2Cl2* → ZrCp2Cl2(g)", "rev-vdW-DF2": [1.1, 1.1, 7.1, 9.0, 10.2], "r²SCAN+rVV10": [1.09, 1.09, 7.1, 9.0, 10.3], "optB88-vdW": [1.2, 1.2, 6.0, 8.0, 9.4], "RPBE": [0.0, 13.0, 13.1, 13.1], "log10_prefactor": 18.6}, {"step": "ZrCp2Cl2* + Si* → ZrCp2Cl* + SiCl*", "rev-vdW-DF2": [0.03, 4.3, 5.7, 6.7], "r²SCAN+rVV10": [0.0, 0.72, 4.7, 6.1, 7.0], "optB88-vdW": [0.16, 0.79, 4.0, 5.4, 6.5], "RPBE": [-0.36, 0.5, 7.0, 8.0, 8.7], "bonds_at_the_saddle": "Zr–Cl 3.06 Å, Cl–Si 2.27 Å", "log10_prefactor": 12.4}], "SiHCl3*": [{"step": "SiHCl3* → SiHCl3(g)", "rev-vdW-DF2": [0.39, 0.39, 12.3, 12.9, 13.1], "r²SCAN+rVV10": [0.39, 0.39, 12.2, 12.8, 13.1], "optB88-vdW": [0.47, 0.47, 11.4, 12.1, 12.6], "RPBE": [-0.29, 0.0, 13.0, 13.1, 13.1], "log10_prefactor": 16.2}, {"step": "SiHCl3* → SiCl3* + H*", "values": "as above"}, {"step": "SiHCl3* → SiHCl2* + Cl*", "rev-vdW-DF2": [-1.59, 0.3, 9.0, 9.5, 9.9], "r²SCAN+rVV10": [-1.7, 0.34, 8.5, 9.1, 9.6], "optB88-vdW": [-1.49, 0.35, 8.4, 9.1, 9.5], "RPBE": [-1.22, 0.54, 6.4, 7.4, 8.1], "bonds_at_the_saddle": "Si–Cl 2.09 Å", "log10_prefactor": 12.1}], "H2*": [{"step": "H2* → H2(g)", "values": "as above"}, {"step": "H2* → 2 H*", "values": "as above"}, {"step": "H2* + Cl* → HCl* + H*", "rev-vdW-DF2": [1.03, 1.34, -0.4, 2.0, 3.7], "r²SCAN+rVV10": [1.04, 1.4, -1.1, 1.4, 3.2], "optB88-vdW": [1.02, 1.33, -0.3, 2.1, 3.8], "RPBE": [0.92, 1.27, 0.3, 2.6, 4.2], "bonds_at_the_saddle": "H–H 0.87 Å, H–Cl 1.77 Å", "log10_prefactor": 13.8}], "(Cp)*": [{"step": "(Cp)* → cyclo[CCHCHCHCH]* + H*", "values": "as above"}]}, "the_precursor_alone": {"about": "One dose and purge of the precursor on the clean face at 400 °C, in rev-vdW-DF2's simulation.", "gases_given_off_less_taken_up_per_nm2": {"H2(g)": 4.4, "ZrCp2Cl2(g)": -1.6, "ZrCl4(g)": 0.77}, "left_on_each_nm2": {"Si*": 5.0, "CCC*": 2.1, "CHCC*": 0.54, "Zr(cyclo[CCHCHCHCH])(Cp)*": 0.44, "Zr(cyclo[CCHCHCHCH])*": 0.31, "cyclo[CCCHCHCH]*": 0.17}, "one_of_its_routes": "ZrCp2Cl2(g) → 1/2 Zr(cyclo[CCHCHCHCH])(Cp)* + 1/2 ZrCl4(g) + cyclo[CCCHCHCH]* + 5/4 H2(g)", "steps": [{"step": "ZrCp2Cl2(g) → ZrCp2Cl2*", "values": "as above"}, {"step": "ZrCp2Cl2* → ZrCp2Cl* + Cl*", "values": "as above"}, {"step": "ZrCp2Cl* → ZrCp2* + Cl*", "values": "as above"}, {"step": "ZrCp2* → Zr(cyclo[CCHCHCHCH])(Cp)* + H*", "values": "as above"}, {"step": "Zr(cyclo[CCHCHCHCH])(Cp)* → Zr(Cp)* + cyclo[CCHCHCHCH]*", "times": "1/2", "values": "as above"}, {"step": "Zr(Cp)* + Cl* → ZrCpCl*", "times": "1/2", "values": "as above"}, {"step": "ZrCpCl* → ZrCl* + (Cp)*", "times": "1/2", "values": "as above"}, {"step": "(Cp)* → cyclo[CCHCHCHCH]* + H*", "times": "1/2", "values": "as above"}, {"step": "cyclo[CCHCHCHCH]* → cyclo[CCCHCHCH]* + H*", "values": "as above"}, {"step": "ZrCl* + Cl* → ZrCl2*", "times": "1/2", "rev-vdW-DF2": [-0.06, 0.8, 4.3, 5.8, 6.8], "r²SCAN+rVV10": [-0.02, 0.86, 3.7, 5.2, 6.4], "optB88-vdW": [-0.09, 4.8, 6.1, 7.2], "RPBE": [-0.01, 0.59, 6.5, 7.6, 8.4], "bonds_at_the_saddle": "Zr–Cl 3.57 Å", "log10_prefactor": 12.8}, {"step": "ZrCl2* + Cl* → ZrCl3*", "times": "1/2", "rev-vdW-DF2": [0.0, 0.9, 3.4, 5.0, 6.2], "r²SCAN+rVV10": [0.05, 1.07, 1.5, 3.5, 4.9], "optB88-vdW": [-0.07, 0.87, 3.6, 5.2, 6.4], "RPBE": [0.04, 0.98, 2.5, 4.3, 5.6], "bonds_at_the_saddle": "Zr–Cl 3.36 Å", "log10_prefactor": 12.9}, {"step": "ZrCl3* + Cl* → ZrCl4*", "times": "1/2", "rev-vdW-DF2": [0.67, 0.88, 3.5, 5.2, 6.3], "r²SCAN+rVV10": [0.8, 0.85, 3.9, 5.5, 6.6], "optB88-vdW": [0.62, 0.77, 4.7, 6.1, 7.1], "RPBE": [0.74, 0.74, 4.6, 6.1, 7.1], "bonds_at_the_saddle": "Zr–Cl 3.19 Å", "log10_prefactor": 12.9}, {"step": "ZrCl4* → ZrCl4(g)", "times": "1/2", "rev-vdW-DF2": [1.64, 1.64, 0.9, 3.8, 5.8], "r²SCAN+rVV10": [1.64, 1.64, 1.0, 3.8, 5.8], "optB88-vdW": [1.61, 1.61, 1.2, 4.0, 6.0], "RPBE": [-0.02, 0.0, 13.0, 13.1, 13.1], "log10_prefactor": 18.2}, {"step": "2 H* → H2*", "times": "5/4", "values": "as above"}, {"step": "H2* → H2(g)", "times": "5/4", "values": "as above"}]}, "by_thermodynamics": {"about": "Each reactant's most favourable overall reaction by itself or with the film, whatever its rate, among the calculated solids and this network's gases, by rev-vdW-DF2's free energy at 300 °C.", "ZrCp2Cl2": {"reaction": "21/2 ZrSi2(s) + ZrCp2Cl2(g) → 11 ZrSi(s) + 10 SiC(s) + 1/2 ZrCl4(g) + 5 H2(g)", "electronic energy, and free energy at 200, 300 and 400 °C with each gas at 1 bar, in eV": {"rev-vdW-DF2": [-4.36, -7.23, -7.6, -7.96], "r²SCAN+rVV10": [-5.85, -8.72, -9.09, -9.45], "optB88-vdW": [-5.26, -8.13, -8.5, -8.87], "RPBE": [-2.03, -4.9, -5.27, -5.64]}, "agreement": "The functionals agree on the sign at 300 °C, where they differ by up to 3.82 eV, or 50% of its mean size."}, "SiHCl3": {"reaction": "3/4 ZrSi2(s) + SiHCl3(g) → 5/2 Si(s) + 3/4 ZrCl4(g) + 1/2 H2(g)", "electronic energy, and free energy at 200, 300 and 400 °C with each gas at 1 bar, in eV": {"rev-vdW-DF2": [-0.47, -0.63, -0.66, -0.7], "r²SCAN+rVV10": [-0.46, -0.63, -0.66, -0.69], "optB88-vdW": [-0.73, -0.9, -0.93, -0.96], "RPBE": [-0.57, -0.73, -0.8]}}, "H2": "none"}, "decomposition_in_the_gas": {"method": "Single points in Gaussian bases in our DFT code, on PBE0-D3(BJ) structures, for the single steps that a search with the learned potential OrbMol-v2 found likeliest. Saddles have transition-state theory's rates, and bonds that break without one a ceiling, from rejoining at every collision. The rates are for 10 Pa of the vapour in 100 Pa of N2, and are forward ones alone, so less is lost where the products rejoin. Surfaces, chains and routes of several steps aren't counted, and can be far faster. Against 5 measured rates of silanes' and aluminium alkyls' eliminations at high pressure, the rates were off by a mean factor of 18.1 in ωB97M-V, 19.8 in PBE0-D3(BJ) and 86.0 in r²SCAN-D4. As free-energy barriers, in ωB97M-V, 8 differences between them of over 0.2 eV (0.68 on average) were 29% off, and 100% had the right sign. So ωB97M-V missed our pass mark (tenfold, with differences under 50% off and 85% right in sign). No transition metal's rate was checked, nor the slowing at low pressure. These rates aren't in the simulation.", "ZrCp2Cl2": {"fastest_at_400_°C": "ZrCp2Cl2 → ZrCpCl2 + Cp", "log10 of a ceiling on the calculated channels' forward rate per second at 200, 300 and 400 °C": {"ωB97M-V": [-19.7, -12.6, -7.7], "PBE0-D3(BJ)": [-18.7, -11.8, -7.0], "r²SCAN-D4": [-17.4, -10.7, -6.1], "ωB97M(2)": [-21.2, -13.9, -8.8]}}, "SiHCl3": {"fastest_at_400_°C": "SiHCl3 → SiCl2 + HCl", "log10 of the calculated channels' forward rate per second at 200, 300 and 400 °C": {"ωB97M-V": [-18.0, -12.5, -8.6], "PBE0-D3(BJ)": [-16.2, -11.0, -7.4], "r²SCAN-D4": [-15.6, -10.5, -7.0], "ωB97M(2)": [-18.8, -13.1, -9.2], "CCSD(T)": [-18.4, -12.8, -8.9]}}, "H2": {"fastest_at_400_°C": "H2 → 2 H", "log10 of a ceiling on the calculated channels' forward rate per second at 200, 300 and 400 °C": {"ωB97M-V": [-39.8, -31.6, -25.8], "PBE0-D3(BJ)": [-38.0, -30.1, -24.5], "r²SCAN-D4": [-39.4, -31.3, -25.6], "ωB97M(2)": [-39.8, -31.6, -25.8], "CCSD(T)": [-40.2, -31.9, -26.1]}}}}, "simulated_growth": {"about": "Simulated every 25 °C. Growth is the metal's atoms a nm² in the last cycle, and counts from 0.15. It's unlimited, as in chemical vapour deposition, if it's over 30 or if a dose of the precursor by itself still deposits over a quarter as much after 200 to 1,900 s of it, on the shared steps, which lack any traps or routes that this cycle's add. That deposit may then still be changing, by tenfold or more. What one reactant deposits otherwise is named at about that share, and etching is a net loss of the metal. Such rates assume an endless supply of gas. Self-limited growth needn't be saturated, since the cycle may clear the residues that stop a reactant by itself. A window is where growth is self-limited, the metal's share of the deposit is within 9 at.% of the film's, the precursor doesn't go on depositing with its residues, and no foreign solid is named. One is named only if it's favoured at the end of every dose (in unlimited growth, of the precursor's), among the elements and the incomplete set of compounds, nearly all binary, that were calculated. The face also has to hold over one atom a nm² of each of its foreign elements, even if only in whole ligands, so a solid may be favoured within a window too. Of several, the one that gains most for each of its atoms is named, though another may be more stable. All four functionals put every checked deposition from a halide, a carbonyl or RuO4 too far uphill, by about half of its enthalpy's mean size, so a lack of growth, or etching, may be false even where they agree.", "doubt": "The precursor's carbon has no sink in the model's main runs, so any that stays shuts the face, and limits the growth by assumption. A lack of deposition by the precursor alone, or a window's upper end, is therefore no sign that it's stable. In the other limit, if its carbon can also become graphite with no barrier, which may be too easy, the precursor alone first goes on depositing at 400 °C in rev-vdW-DF2. Only bare C atoms and chains become graphite, so any other fragments can jam the face, and delay that by over 100 K. In rev-vdW-DF2 at 300 to 400 °C a dose converts or removes nearly all of the main solid in the one layer within reach, so with a deeper reach it might go on.", "rev-vdW-DF2": {"outcomes": {"50 °C": "no growth of ZrSi2, with solid ZrCl3 favoured", "75 to 125 °C": "no growth of ZrSi2, with solid SiC favoured", "150 to 200 °C": "no growth of ZrSi2, with solid C favoured", "225 to 275 °C": "etching, with solid C favoured", "300 °C": "etching, with solid ZrC favoured; a dose converts or removes nearly all of the main solid within reach, so the amounts may depend on that assumed depth", "325 to 500 °C": "etching, with solid C favoured; a dose converts or removes nearly all of the main solid within reach, so the amounts may depend on that assumed depth", "525 °C": "etching, with solid C favoured", "550 to 650 °C": "etching, with solid SiC favoured"}, "°C": [100, 150, 200, 250, 300, 350, 400], "Zr in a cycle": [0, 0, -0.06, -0.65, -3.0, -5.0, -5.0], "Si in a cycle": [0, -0.013, -0.12, -1.3, -6.0, -10, -10], "Zr from the precursor alone, with no sink for its carbon": [0, 0, 0, 0, 0, 0, 0], "Zr from the precursor alone, if its residues can form solids, and its carbon graphite, with no barrier": [0, 0, 0, 0, 0, 0.028, 0.3], "still_changing_in_the_last_cycle": "175 °C", "where_the_film_loses_almost_only_Si,_which_can't_last": "150 °C", "C left in broken ligands by its first dose": [4.8, 4.8, 4.9, 4.9, 5.0, 6.5, 13], "at_200_°C_where_the_cycles_give_no_growth": {"left_on_each_nm2": {"Cl*": 4.9, "SiCl3*": 2.1, "SiCl2*": 1.1, "Zr(cyclo[CCHCHCHCH])(Cp)*": 0.96}}}, "r²SCAN+rVV10": {"outcomes": {"50 to 75 °C": "no growth of ZrSi2, with solid ZrCl3 favoured", "100 to 250 °C": "no growth of ZrSi2, with solid SiC favoured", "275 to 325 °C": "no growth of ZrSi2, with solid C favoured", "350 °C": "etching, with solid SiC favoured", "375 to 425 °C": "etching, with solid ZrC favoured", "450 to 550 °C": "etching, with solid SiC favoured", "575 to 625 °C": "no growth of ZrSi2, with solid SiC favoured", "650 °C": "etching, with solid SiC favoured"}, "°C": [100, 150, 200, 250, 300, 350, 400], "Zr in a cycle": [0, 0, 0, 0, -0.038, -0.24, -0.84], "Si in a cycle": [0, 0.0086, 0, -0.013, -0.076, -0.47, -1.7], "Zr from the precursor alone, with no sink for its carbon": [0, 0, 0, 0, 0, 0, 0], "Zr from the precursor alone, if its residues can form solids, and its carbon graphite, with no barrier": [0, 0, 0, 0, 0, 0, 0.027], "still_changing_in_the_last_cycle": "175 and 275 °C", "where_the_film_loses_almost_only_Si,_which_can't_last": "250 °C", "C left in broken ligands by its first dose": [4.7, 4.8, 4.8, 4.8, 4.9, 4.9, 6.5], "at_325_°C_where_the_cycles_give_no_growth": {"left_on_each_nm2": {"Cl*": 2.5, "SiCl*": 2.1, "SiCl2*": 1.0}}}, "optB88-vdW": {"outcomes": {"50 °C": "no growth of ZrSi2, with solid ZrCl3 favoured", "75 to 125 °C": "no growth of ZrSi2, with solid SiC favoured", "150 to 200 °C": "no growth of ZrSi2, with solid C favoured", "225 to 250 °C": "etching, with solid C favoured", "275 °C": "etching, with solid ZrC favoured", "300 °C": "etching, with solid ZrC favoured; a dose converts or removes nearly all of the main solid within reach, so the amounts may depend on that assumed depth", "325 to 475 °C": "etching, with solid C favoured; a dose converts or removes nearly all of the main solid within reach, so the amounts may depend on that assumed depth", "500 °C": "etching, with solid C favoured", "525 to 650 °C": "etching, with solid SiC favoured"}, "°C": [100, 150, 200, 250, 300, 350, 400], "Zr in a cycle": [0, 0, -0.08, -0.84, -3.7, -5.0, -5.0], "Si in a cycle": [0, -0.018, -0.16, -1.7, -7.4, -10, -10], "Zr from the precursor alone, with no sink for its carbon": [0, 0, 0, 0, 0, 0, 0], "Zr from the precursor alone, if its residues can form solids, and its carbon graphite, with no barrier": [0, 0, 0, 0, 0, 0.01, 0.35], "still_changing_in_the_last_cycle": "175 °C", "where_the_film_loses_almost_only_Si,_which_can't_last": "150 °C", "C left in broken ligands by its first dose": [4.8, 4.8, 4.8, 4.8, 5.0, 7.2, 12], "at_200_°C_where_the_cycles_give_no_growth": {"left_on_each_nm2": {"Cl*": 5.0, "SiCl3*": 2.4, "Zr(cyclo[CCHCHCHCH])(Cp)*": 0.94, "H*": 0.85}}}, "RPBE": {"outcomes": {"50 to 650 °C": "no growth of ZrSi2"}, "°C": [100, 150, 200, 250, 300, 350, 400], "Zr in a cycle": [0, 0, 0, 0, 0, 0, 0], "Si in a cycle": [0, 0, 0, 0, 0, 0, 0], "Zr from the precursor alone, with no sink for its carbon": [0, 0, 0, 0, 0, 0, 0], "Zr from the precursor alone, if its residues can form solids, and its carbon graphite, with no barrier": [0, 0, 0, 0, 0, 0, 0], "where_the_film_loses_almost_only_Si,_which_can't_last": "650 °C", "C left in broken ligands by its first dose": [0, 0, 0, 0, 0, 0, 0], "at_400_°C_where_the_cycles_give_no_growth": {"left_on_each_nm2": {"Si*": 6.6}}}, "rev-vdW-DF2, if every adsorbate crowds every other": {"50 °C": "no growth of ZrSi2", "75 to 250 °C": "no growth of ZrSi2, with solid SiC favoured", "275 to 375 °C": "no growth of ZrSi2, with solid C favoured", "400 °C": "no growth of ZrSi2", "425 °C": "no growth of ZrSi2, with solid C favoured", "450 to 650 °C": "no growth of ZrSi2"}, "rev-vdW-DF2, if a metal atom can join or leave the film with one halogen, as at a kink": {"50 °C": "no growth of ZrSi2, with solid ZrCl3 favoured", "75 to 125 °C": "no growth of ZrSi2, with solid SiC favoured", "150 to 200 °C": "no growth of ZrSi2, with solid C favoured", "225 to 275 °C": "etching, with solid C favoured", "300 to 375 °C": "etching, with solid C favoured; a dose converts or removes nearly all of the main solid within reach, so the amounts may depend on that assumed depth", "400 °C": "no growth of ZrSi2, with solid SiC favoured", "425 °C": "etching, with solid SiC favoured", "450 to 500 °C": "no growth of ZrSi2, with solid SiC favoured", "525 to 650 °C": "etching, with solid SiC favoured"}}, "one_simulated_cycle": {"about": "Cycle 14 of rev-vdW-DF2's simulation at 400 °C, on each nm². Only the largest amounts are given.", "doses": [{"dose": "ZrCp2Cl2", "gases_given_off_less_taken_up": {"H2(g)": 1.7, "ZrCp2Cl2(g)": -0.52, "ZrCl4(g)": 0.32}, "left_after_its_purge": {"Si*": 5.5, "CCC*": 3.2, "CHCC*": 0.69, "C*": 0.3, "Zr(cyclo[CCHCHCHCH])*": 0.17, "cyclo[CCCHCHCH]*": 0.11}, "change_in_solids": {"ZrSi2(s)": -5.0, "ZrSi(s)": 4.9}}, {"dose": "SiHCl3", "gases_given_off_less_taken_up": {"SiHCl3(g)": -320, "SiCl2(g)": 200, "H2(g)": 150, "SiCl4(g)": 130, "HCl(g)": 20, "ZrCl4(g)": 5.0, "ZrCp2Cl2(g)": 0.058}, "left_after_its_purge": {"CCC*": 3.9, "Cl*": 1.2, "SiCl*": 0.53, "CHCC*": 0.35, "ZrCpCl2*": 0.13}, "change_in_solids": {"ZrSi(s)": -4.9, "ZrSi2(s)": -0.05}}, {"dose": "H2", "gases_given_off_less_taken_up": {"H2(g)": -4.8, "C2H4(g)": 2.3, "HCl(g)": 1.3, "ZrCl4(g)": 0.13}, "left_after_its_purge": {"CCC*": 2.3, "C*": 0.88, "Si*": 0.55, "Cl*": 0.23, "CHCC*": 0.18, "C2*": 0.12}, "change_in_solids": {}}]}, "simulated_window_up_to_400_°C": {"rev-vdW-DF2": "none", "r²SCAN+rVV10": "none", "optB88-vdW": "none", "RPBE": "none", "agreement": "No functional has one.", "rev-vdW-DF2, if every adsorbate crowds every other": "none", "rev-vdW-DF2, if a metal atom can join or leave the film with one halogen, as at a kink": "none"}}